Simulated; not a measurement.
{"formula": "AgCuCdGeSe4", "space_group": "I-4", "property": "refractive index and optical absorption", "method": {"name": "r²SCAN+rVV10 by independent particles, moved to HSE06's gap, without excitons, local fields, phonons or spin–orbit coupling", "program": "dft"}, "notes": ["The remaining notes are on the crystal's structure and ground state.", "r²SCAN+rVV10 puts Cu's and Ag's filled d levels too high, so such a compound's gap is typically 0.6 to 1.1 eV too narrow, and can close."], "caution": "Some of these results are doubtful; see the notes after them.", "structure": {"cell": {"a": 5.861, "c": 11.313}, "sites": [["Ag", "2a", 0, 0, 0], ["Cu", "2b", 0, 0, 0.5], ["Cd", "2c", 0, 0.5, 0.25], ["Ge", "2d", 0, 0.5, 0.75], ["Se", "8g", 0.2133, 0.2544, 0.6222]], "relaxed_in": "r²SCAN+rVV10", "starting_structure": "a calculated one from the Open Quantum Materials Database"}, "values": {"refractive_index_at_589_nm": null, "onset_of_direct_absorption_at_1_per_μm_eV": null}, "ground_state": {"method": "r²SCAN+rVV10", "program": "dft", "energy_above_hull_meV_per_atom": 13, "magnetic_order": "none"}, "notes_on_the_results": {"notes": ["The unshifted direct gap is under 0.15 eV. The dipoles grow as one over that gap, and a shift doesn't shrink them, so the absorption near the edge can be far too high. So none of the figures in these notes is given as a value.", "Optical spectrum by independent particles, in the DFT code with r²SCAN+rVV10, without excitons, local fields, phonons or spin–orbit coupling. Every transition is moved up by 0.69 eV, which makes the least direct gap 0.82 eV, as in HSE06. That is also its band gap.", "The transition across r²SCAN+rVV10's least direct gap, at Γ, is allowed: its Kane energy 2|p|²/m is 3.3 eV, as a mean over polarisations (4.9 across c and 0.00 along c). That is summed over the 2 transitions within about 0.03 eV of the lowest. Another strong one lies only 0.13 eV higher, and isn't counted.", "Averaged over polarisations, absorption reaches 1 per μm (10⁴ cm⁻¹) at 0.83 eV, which is 0.01 eV above the band gap of 0.82 eV, and 10 per μm at 1.92 eV. At 589 nm (2.10 eV) it is 14 per μm.", "Some polarisation reaches 1 per μm at 0.82 eV, and at 0.94 eV all of them do, a spread of 0.13 eV. By axis, it is first reached at 0.82 eV across c and 0.94 eV along c.", "Up to 8 eV, the mean ε₂ has peaks of 6.7 at 2.4 eV, 8.6 at 5.1 eV and 7.7 at 7.0 eV.", "With the ions held, the mean permittivity is 9.18 in the static limit, for a long-wave index of 3.03 and a birefringence of 0.094. At 589 nm the mean refractive index is 3.35 (3.27 across c and 3.50 along c), with a birefringence of 0.224. That photon's energy lies above the direct gap, so the index there is the real part of a complex one, and can change fast with the wavelength. The mean index doesn't rise from 656 nm to 486, where it is 3.24 and 2.69, so it has no Abbe number.", "Sunlight (AM1.5G) offers 53.4 mA/cm² above the band gap of 0.82 eV, of which a film 500 nm thick on a mirror, with no reflection at its front, absorbs 52.6. With only the radiative loss of a perfect absorber with that gap, the film's efficiency would be 25.8%.", "The shift exceeds the gap that it corrects, so the strength of the absorption near the edge is uncertain."], "on_the_method": {"known_error": "Our tests don't cover a spectrum that fails its checks."}}, "run_times": {"this_property": ["HSE06 single point with band energies, 2 runs (8 atoms, 75 k-points): 33 s (bands at 1 k-point) and 49 s (bands at 3 k-points) on 16 vCPUs (AMD EPYC).", "HSE06 single point (8 atoms, 75 k-points): 27 s on 16 vCPUs (AMD EPYC).", "r²SCAN+rVV10 single point with independent-particle optics, 2 runs (8 atoms, 200 k-points): 67 s (1 k-point for the optics, 11 empty bands) and 5.8 min (37 empty bands) on 4 vCPUs (AMD EPYC).", "Together these used 57 vCPU-minutes."]}}